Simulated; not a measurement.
{"material": "amorphous Fe₆₉Nb₁₈B₁₃", "nominal_atomic_percent": {"B": 13.0, "Fe": 69.0, "Nb": 18.0}, "how_its_cells_were_made": "The learned potential PET-OMat-S 1.0 cooled 4 melts of about 100 atoms (starting temperature 2800 to 3500 K) at 78 to 96 K/ps, with its pressure corrected to DFT's, to 45% of their starting temperature, and then to 300 K in a few ps. VASP, in r²SCAN at one k-point, with collinear spin from a ferromagnetic start, then relaxed each glass's atoms and volume at 0 K. So fast a quench leaves more disorder than a real glass has, and the composition may really crystallise or unmix.", "cell": "Number 4 of 4. One cell's values scatter about the glass's.", "atoms_in_the_cell": {"B": 13, "Fe": 71, "Nb": 19}, "structure": {"method": "A learned potential's quench, relaxed in r²SCAN by VASP.", "cubic_cell_side_angstrom": 10.783, "positions_angstrom": {"B": [[5.79, 5.99, 3.46], [8.09, 10.43, 1.48], [9.78, 2.18, 9.76], [9.35, 5.66, 2.45], [5.41, 8.58, 5.27], [1.01, 10.24, 4.91], [9.87, 5.76, 7.41], [0.64, 7.29, 9.7], [5.84, 6.79, 8.1], [2.11, 3.21, 10.52], [9.05, 0.67, 5.86], [10.42, 3.03, 3.99], [3.63, 8.82, 5.52]], "Fe": [[4.02, 6.97, 6.54], [4.23, 4.6, 3.03], [2.16, 8.09, 1.81], [3.79, 1.77, 10.62], [0.62, 3.16, 8.82], [9.01, 3.49, 2.49], [7.23, 10.23, 5.2], [8.02, 1.29, 9.27], [7.32, 8.24, 9.13], [0.39, 4.56, 2.37], [9.84, 9.64, 5.14], [1.18, 1.39, 0.07], [3.21, 10.16, 10.22], [8.31, 10.27, 7.49], [0.2, 6.66, 0.97], [10.37, 0.24, 9.16], [4.11, 1.03, 8.2], [5.09, 7.98, 9.9], [10.26, 5.59, 9.33], [1.43, 8.44, 6.06], [10.74, 3.45, 0.31], [10.29, 6.8, 5.8], [6.08, 1.37, 4.54], [6.85, 8.87, 0.76], [1.39, 9.03, 8.5], [7.91, 6.48, 7.78], [0.32, 10.23, 2.88], [2.7, 7.48, 10.28], [0.17, 1.38, 5.06], [6.48, 10.49, 2.77], [1.75, 3.44, 4.08], [8.09, 7.04, 1.62], [2.41, 5.7, 1.87], [0.43, 1.93, 2.38], [4.49, 10.19, 4.09], [4.62, 1.24, 2.26], [6.11, 8.57, 7.2], [1.64, 5.25, 10.26], [8.54, 9.98, 10.21], [9.89, 5.0, 4.32], [2.47, 0.12, 1.64], [4.11, 5.91, 8.87], [8.37, 9.05, 3.23], [8.0, 2.99, 0.28], [9.85, 1.81, 7.46], [2.68, 2.92, 1.82], [4.07, 7.27, 3.89], [6.59, 0.88, 0.57], [1.85, 0.76, 8.58], [9.08, 5.1, 0.5], [9.57, 8.99, 1.37], [5.18, 10.66, 6.37], [2.32, 9.06, 3.87], [5.45, 3.33, 1.07], [3.78, 4.49, 0.03], [3.96, 2.43, 4.27], [2.09, 2.15, 6.4], [7.9, 6.25, 3.88], [2.72, 10.68, 6.11], [9.53, 0.99, 0.77], [0.27, 10.57, 6.89], [7.05, 4.86, 2.05], [6.93, 2.29, 2.52], [8.77, 2.78, 5.24], [6.02, 6.39, 5.56], [6.22, 8.07, 3.37], [5.94, 4.74, 7.35], [4.73, 2.48, 6.5], [8.27, 4.95, 6.09], [9.19, 7.48, 10.32], [2.22, 0.9, 3.84]], "Nb": [[5.97, 10.52, 9.18], [3.67, 8.94, 7.97], [0.69, 9.45, 0.06], [8.87, 0.86, 3.45], [8.62, 3.91, 8.49], [3.12, 3.54, 8.44], [7.12, 1.85, 6.9], [0.3, 4.03, 6.38], [6.76, 5.63, 10.07], [5.86, 2.91, 9.33], [1.81, 6.16, 4.48], [8.04, 7.95, 5.67], [6.37, 3.95, 4.6], [9.95, 8.25, 8.02], [10.56, 7.58, 3.39], [1.61, 6.32, 7.73], [4.94, 6.45, 1.27], [4.43, 9.28, 1.56], [3.5, 4.63, 5.78]]}}, "density": {"method": "The volume that VASP's r²SCAN gave after the learned potential's quench.", "known_error": "Against 31 measured amorphous metals it was 3% high on average, and its root-mean-square error in a change was 9%.", "g_per_cm3": 7.77}}